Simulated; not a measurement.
{"formula": "CrSnO(BO3)", "space_group": "Pnma", "property": "magnetic ordering temperature, exchange couplings and magnons", "method": {"name": "r²SCAN+U (U = 1 eV on Cr) fit to collinear orders' energies, with a classical Monte Carlo", "program": "The DFT code and UppASD 6.0.2", "known_error": "On oxides and fluorides with a U it was mostly too low, and came within a quarter of the measured ordering temperature for 7 of 9 in our first test but only 1 of 11 in a second, where it gave 0.1 to 2 times the measured one, and it was far too high for a ferromagnetic iodide."}, "notes": ["These values belong to the calculated collinear order, which may well not be the real one, and another order would have others.", "The couplings are from the energies of collinear orders, with the relaxed crystal held. 14 runs were made, in cells of up to 56 atoms. The k-meshes have 16 to 36 points.", "The magnons are from linear spin-wave theory without anisotropy.", "The Curie–Weiss temperature is much rougher than an ordering temperature, and can have the wrong sign where couplings compete.", "A coupling's neighbours are the number of such pairs that an atom of its first site has, on average.", "With the same couplings, quantum spins S would have mean-field and Curie–Weiss temperatures (S + 1)/S times as large as these classical ones.", "With a U the couplings and magnons may still be too strong. Classical spins order too low, which can hide that in the temperature.", "The values leave out spin–orbit coupling.", "The remaining notes are on the crystal's structure and ground state.", "In our tests on oxides, the gap in r²SCAN with a U missed measured ones by 0.5 eV on average, and was about as often too wide as too narrow.", "r²SCAN+U can choose the wrong magnetic order, or give one to a crystal that really has none."], "caution": "Some of these results are doubtful; see the notes after them.", "structure": {"cell": {"a": 7.255, "b": 5.869, "c": 7.888}, "sites": [["Cr", "4a", 0, 0, 0], ["Sn", "4c", 0.092, 0.25, 0.3607], ["B", "4c", 0.2792, 0.25, 0.7705], ["O", "4c", 0.1642, 0.25, 0.9091], ["O", "4c", 0.3978, 0.25, 0.3676], ["O", "8d", 0.162, 0.5469, 0.2012]], "relaxed_in": "r²SCAN+U (U = 1 eV on Cr)", "starting_structure": "a guess, made by putting other elements into another crystal's structure, and relaxing or resizing it with learned potentials"}, "values": {"neel_temperature_K": 13, "mean_field_temperature_K": 29, "curie_weiss_temperature_K": -34, "model_keeps_the_order": true, "magnon_bandwidth_meV": 4.5, "fastest_magnon_speed_km_per_s": 1.9, "slowest_magnon_speed_km_per_s": 1.1, "mean_spins_with_what_they_induce_μB": {"Cr": 3.0}, "chief_couplings": [{"pair": "Cr–Cr", "distance_Å": 2.93, "neighbours": 2, "spins": "opposed", "J_meV": -3.47}, {"pair": "Cr–Cr", "distance_Å": 5.87, "neighbours": 2, "spins": "parallel", "J_meV": -0.34}, {"pair": "Cr–Cr", "distance_Å": 6.11, "neighbours": 4, "spins": "opposed", "J_meV": -0.42}, {"pair": "Cr–Cr", "distance_Å": 6.11, "neighbours": 4, "spins": "opposed", "J_meV": 0.14}]}, "ground_state": {"method": "r²SCAN+U", "program": "dft", "energy_above_hull_meV_per_atom": 0, "magnetic_order": "antiferromagnetic"}, "notes_on_the_results": {"notes": ["They are fitted to E = −Σ J e·e over pairs of unit vectors, so a positive J favours parallel spins. There are 6 couplings, out to 7.3 Å, which take in those of longer bonds. Of the couplings, 2 are too small to tell from none, and taken as none. The fit misses the energies by 0.10 meV per spin, where those energies span 8.1 meV per spin. So large a misfit could hide weak couplings that matter, so the results are rough.", "All of one atom's couplings add up to: Cr +7.37 meV. In such a sum each counts as positive where it favours this order. In the model, parallel spins lie 8.1 meV per spin above this order, with the structure held.", "In the model this order is stable against every small turn, so no spiral, canting or other order lies lower."]}, "run_times": {"this_property": ["r²SCAN+U single point, 13 runs (spin-polarised): from 12 s (28 atoms, 36 k-points) to 37 s (56 atoms, 3×3×3 k-mesh) on 16 vCPUs (AMD EPYC), summing to 4.6 min.", "r²SCAN+U single point (28 atoms, 36 k-points, spin-polarised): 29 s on 4 vCPUs (AMD EPYC).", "UppASD, classical Heisenberg Monte Carlo temperature scan with the model's ground state and spin waves (4 spins and 24 couplings per cell, supercells of some thousands of spins): 15 s on 16 vCPUs (Intel Xeon).", "Together these used 79 vCPU-minutes."]}}